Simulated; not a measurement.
{"formula": "Ca4Si2O7F2", "space_group": "P2_1/c", "property": "point defect", "of": {"defect": "Li on Ca's site", "site": ["Ca", "4e", 0.3298, 0.1351, 0.9239]}, "method": {"name": "r²SCAN supercell at one k-point, searched from several starting structures in PBEsol, corrected for its size, and set against HSE06's band edges", "program": "VASP 6.6.1, with our DFT code for the band edges and the permittivity, and pydefect 0.10.1 for the correction", "known_error": "Twenty-four acceptors' levels were 0.26 eV from measured ones on average, and mostly too deep; formation energies were 0.5 eV off for Schottky and Frenkel pairs, nearly all in halides, and a like calculation of neutral oxygen vacancies was 0.8 eV off."}, "notes": ["Only the nearest neighbours are listed, so longer bonds may be left out.", "The remaining notes are on the crystal's structure and ground state.", "The gap in r²SCAN is typically 20 to 30% too narrow, by our tests."], "caution": "Some of these results are doubtful; see the notes after them.", "structure": {"cell": {"a": 7.524, "b": 10.527, "c": 10.88, "beta": 109.5}, "sites": [["Ca", "4e", 0.0296, 0.0847, 0.3159], ["Ca", "4e", 0.1639, 0.6326, 0.586], ["Ca", "4e", 0.3298, 0.1351, 0.9239], ["Ca", "4e", 0.4703, 0.5964, 0.2007], ["Si", "4e", 0.227, 0.194, 0.6326], ["Si", "4e", 0.3477, 0.6918, 0.8778], ["O", "4e", 0.0887, 0.2358, 0.4904], ["O", "4e", 0.2184, 0.0467, 0.67], ["O", "4e", 0.2291, 0.2187, 0.2559], ["O", "4e", 0.2209, 0.7195, 0.2599], ["O", "4e", 0.3024, 0.5447, 0.8374], ["O", "4e", 0.3612, 0.7324, 0.0242], ["O", "4e", 0.4363, 0.2292, 0.6209], ["F", "4e", 0.0748, -0.0005, 0.8968], ["F", "4e", 0.4274, 0.505, 0.6003]], "relaxed_in": "r²SCAN", "starting_structure": "a measured one from the Crystallography Open Database"}, "values": {"stable_charges": null, "transition_levels": null, "formation_energy_with_fermi_level_at_valence_band_top_eV": null, "formation_energy_with_fermi_level_in_mid_gap_eV": null}, "ground_state": {"method": "r²SCAN", "program": "our DFT code", "energy_above_hull_meV_per_atom": 0, "magnetic_order": "none"}, "notes_on_the_results": {"notes": ["Charges from +1 to −1 were calculated, in a supercell of 120 atoms whose images lie 11.0 Å apart. There, at one mean-value k-point, away from Γ, VASP relaxed twelve defect structures with PBEsol, and then, with r²SCAN, the best at each charge that the defect held. A relaxation stops, often at its first step in the second functional, once it is predicted to gain under 4 meV more in the first or 8 meV in the second, and that gain is counted. One that runs out of steps may have up to 50 meV left. The size correction (after Kumagai and Oba) uses a static permittivity of 7.8 to 9.0 by axis. Of three sites it is on the one that is lowest at a charge of −1, by 0.10 and 0.53 eV in PBEsol. Its other charges were started only there, and on another site its levels may differ. Of the four sites that Ca has, only three were calculated.", "The band edges are HSE06's, by our DFT code, 6.5 eV apart. Aligned by the mean electrostatic potential, HSE06's valence-band top lies 0.79 eV below r²SCAN's, and its conduction-band bottom 0.30 eV above r²SCAN's, whose gap is 5.36 eV with the supercell's settings. Unless it is said below, a deep level stays put while those edges move, so its depth changes by that edge's shift.", "The defect's levels aren't settled, since at a charge of +1 a run didn't finish or didn't settle.", "The study goes on without counting those runs of the defect, so none of the numbers below is settled. As the Fermi level rises through the gap, the defect's charge goes from 0 to −1. (0/−1) lies 1.63 eV above the valence-band top and 4.83 eV below the conduction-band bottom: its hole traps itself on a pair of O that were 2.61 Å apart. That comes from the closed shell's own orbital, counted from the band edge, which avoids the self-interaction that spreads such a carrier. This level moves with that edge, so HSE06's shift is no part of its depth.", "At a charge of −1, it has 3 O at 2.02 to 2.28 Å and 2 F at 2.05 to 2.48 Å, where Ca had 5 O at 2.31 to 2.77 Å and 3 F at 2.33 to 2.37 Å (of which 2 O are now 3.30 Å away and 1 F is now 3.04 Å away), and lies 0.5 Å off the site. At a charge of 0 the defect has the trapped hole. It is shared by two O, which close from 2.61 to 2.36 Å and hold 56% and 36% of its orbital.", "Formation energy, not settled: 0.03 eV with the Fermi level in mid-gap (1.63 eV at the valence-band top and −3.20 eV at the conduction-band bottom), under the conditions of growth that favour the defect most, with chemical potentials, counted from the elements at 0 K, of −3.02 eV for Li and −6.03 eV for Ca, in equilibrium with O₂ gas at 1000 K and 1 bar, solid CaF₂ from the Materials Project, solid CaSiO₃ from the Materials Project and solid Li₂SiO₃ from the Materials Project. Where the energy is below zero, the defect would form until it had moved the Fermi level.", "At a charge of 0 the defect can capture an electron from the conduction-band bottom, which frees 4.83 eV. Its luminescence isn't settled, since its levels aren't, so these numbers are only for information. The atoms then move, by 3.1 amu^½ Å in mass-weighted distance, and give 1.52 eV to phonons, so the emission peaks at 3.30 eV. Of that relaxation, 0.41 eV is the correction for the cell's size, mostly for the ions' polarisation beyond it. The motion and its forces are only those within the cell. By the forces that set off that motion, the phonons' mean energy is 66 meV, and so the Huang–Rhys factor is 23. That makes the band 0.75 eV wide at half its height in the cold, and 0.81 eV at 300 K. The two states' parabolas cross 1.8 eV up, which is the classical barrier to capture without light. Any error in HSE06's gap passes into these energies.", "At a charge of +1 at least one starting structure didn't settle, or rearranged the whole cell, and is left out."]}, "run_times": {"this_property": ["Our DFT code, r²SCAN single point (60 atoms, 20 k-points): 13 s on 16 vCPUs (AMD EPYC).", "Our DFT code, HSE06 single point with band energies (60 atoms, 6 k-points, bands at 1 k-point): 3.2 min on 32 vCPUs (AMD EPYC).", "Our DFT code, r²SCAN single point with band energies (60 atoms, 24 k-points, bands at 4 k-points): 23 s on 16 vCPUs (AMD EPYC).", "Our DFT code, r²SCAN DFPT Γ-point phonons, permittivity and Born charges with their ground state (60 atoms, 20 k-points, further k-points of its own for the field's response): 6.3 min on 16 vCPUs (AMD EPYC).", "pydefect, finite-size charge corrections, 29 runs: 2 to 4 s each on 4 vCPUs, summing to 74 s.", "Its runs, timed or not, include those on the perfect crystal, and any on an element, but not those behind its hull of competing phases."]}}